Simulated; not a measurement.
{"formula": "CdS", "space_group": "F-43m", "property": "barrier to an ion's migration", "of": {"ion": "Cd", "charge": 2, "mechanism": "interstitial", "path": "the easiest"}, "method": {"name": "r²SCAN in a supercell, on paths from nudged elastic bands in the learned potential PET-MAD", "program": "The DFT code, with UPET 0.3.1 and ASE 3.30 for the paths", "known_error": "For insulators' own interstitials we have compared only four barriers with measurements, and plain r²SCAN was 0.2 to 0.4 eV too low for F in three fluorites, and 0.06 for Ag in AgBr."}, "notes": ["The barrier is the least energy, above the lowest form of one isolated interstitial, at which the hops that were found join into an endless path. The energy to make the interstitial, its binding to other defects, and zero-point motion are left out.", "The supercell has 54 atoms and repeats every 12.5 Å, with the crystal's lattice held. The interstitial is made by adding Cd²⁺, against a uniform background charge, so no polaron goes with it.", "The potential's own values, the hops' lengths and the size corrections come from structures that the learned potential PET-MAD relaxed and DFT didn't. The potential was trained on r²SCAN, and has no notion of charge.", "Each energy has its own size correction, for the strain between the defect and its periodic copies, which the potential finds in a cell of 324 atoms.", "The search follows a limited number of forms and hops, and can miss a lower path.", "Fixed settings of the search for hops, unless a run says otherwise: BFGS relaxes the defect's forms to 0.015 eV/Å or for 150 steps, whichever comes first. A band starts with 5 to 9 images between its ends, and has springs of 1 eV/Å² and the improved tangent. FIRE moves it to 0.3 eV/Å or for 25 steps, and then, with its top image climbing and looser limits for the others, to 0.04 eV/Å or for 80 steps. A band that passes a resting place is split there. A top image that hasn't settled is then moved on its own, by BFGS. A hop is given up if its ends relax to other places, if over 0.12 eV/Å is left on its top image, or if an atom jumps over 2.2 Å between images. In a larger cell BFGS relaxes each form and saddle to 0.01 eV/Å or for 110 steps, with a saddle kept from moving along its band. Any band still running 120 minutes into the search is stopped, and so is any relaxation at 180 minutes.", "Fixed settings of DFT's correction of a hop: it takes up to 10 quasi-Newton steps, which start from the potential's force constants and move no atom over 0.2 Å. They end once the next is predicted to change the energy by under 0.02 eV, or 0.06 after the last that is allowed, and that change is added. A saddle whose first forces reach 0.15 eV/Å (rms) is also tested by a step off it, if any step is left.", "The remaining notes are on the crystal's structure and ground state.", "The gap in r²SCAN is typically 20 to 30% too narrow, by our tests."], "structure": {"cell": {"a": 5.878}, "sites": [["Cd", "4a", 0, 0, 0], ["S", "4c", 0.25, 0.25, 0.25]], "relaxed_in": "r²SCAN", "starting_structure": "a measured one from the Crystallography Open Database"}, "values": {"barrier_eV": 0.6, "path_crosses_the_crystal": "in all three directions", "hops_calculated_in_DFT": [{"between": "form A and form B", "length_Å": 2.53, "direction": "along ⟨111⟩", "saddle_above_the_lowest_form_eV": 0.6}, {"between": "form B and form B", "atoms_move_by_Å": [2.55, 2.54], "saddle_above_the_lowest_form_eV": 0.69}], "neighbours_of_the_moving_ion": {"at_the_limiting_saddle": "3 S at 2.51 Å and 3 Cd at 2.85 Å", "nearest_other_atom_there": "Cd at 3.40 Å", "nearest_S_there_had_they_not_moved": "2.53 Å"}, "size_correction_in_the_barrier_eV": 0.0, "by_the_learned_potential_alone": {"barrier_eV": 0.62, "energies_along_the_limiting_hop_without_size_correction_eV": [0.0, 0.14, 0.42, 0.58, 0.61, 0.55, 0.48], "limiting_hop_bows_by_Å": 0.0}}, "ground_state": {"method": "r²SCAN", "program": "dft", "energy_above_hull_meV_per_atom": 0, "magnetic_order": "none"}, "notes_on_the_results": {"notes": ["As the potential relaxes it, without DFT, the interstitial can rest in several forms. Form A is at (0.00, 0.00, 0.50), with 4 S at 2.54 Å and 6 Cd at 3.16 Å. Form B, which is 0.41 eV higher, is at (0.25, 0.25, 0.75), with 6 S at 2.86 Å and 4 Cd at 2.88 Å.", "For the interstitial, DFT's energy is that of a structure which the potential relaxed and DFT didn't, since DFT's forces on it were already small.", "On the potential's interstitial and saddle, r²SCAN found forces of 0.08 eV/Å (rms). Relaxing the saddle in r²SCAN moved atoms by up to 0.07 Å. That took 1 step for the saddle.", "In the supercell the potential has 0.61 eV for the saddle that limits its own easiest path, and on the same structures, with no atom moved, a second potential, PET-OMat, has 0.44 eV."]}, "run_times": {"this_property": ["The learned potential PET-MAD, relaxations and nudged elastic bands for an interstitial's hops (55 atoms, at least 2 paths, minima and saddles relaxed again with 325 atoms): 72 s on 16 vCPUs (AMD EPYC).", "The learned potential PET-MAD, finite-difference Hessian to precondition DFT's steps, 3 runs (55 atoms): 42 to 48 s each on 4 vCPUs (AMD EPYC), summing to 2.3 min.", "r²SCAN single point, 5 runs (55 atoms, 1 k-point, charged cell): 19 to 22 s each on 4 vCPUs (AMD EPYC), summing to 1.7 min.", "Together these used 35 vCPU-minutes."]}}